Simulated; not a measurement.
{"property": "the formation energy of a kink in a step, from a kinked vicinal face", "crystal": "fcc Cu", "terrace": "(110)", "step": "the step along [1-10]", "kinked_faces": "(10 11 -2)", "series": ["Kinks in the step along [1-10] on Cu(110), by the kinks' spacing", "Kinks every 4 periods in the step along [1-10] between the (110) terraces of fcc crystals, by the crystal"], "method": "Plane-wave PAW DFT in VASP 6.6.1, in r²SCAN+rVV10, PBEsol, RPBE and LDA, with the dataset Cu (made for PBE), a cutoff of 400 eV and 0.3 eV of first-order Methfessel–Paxton smearing, from which the energies are extrapolated to none. In rVV10, b is 11.95. PBEsol relaxed the atoms, keeping their symmetry, until no force passed 0.009 eV/Å, with rough real-space projectors and at least 9 k-points in the whole zone. Each method's energy is a single point on that structure, stretched to the method's own bulk lattice, on at least 41 k-points in PBEsol and as dense a mesh in the others. Each slab's energy includes a small correction for the truncation of its Ewald sum. The runs have no spin. There is no spin–orbit, zero-point or thermal term. No reconstruction was tried, though some real faces and edges have one.", "definitions": "At a kink a step moves sideways by one row of atoms. Its energy is that of a vicinal face with regularly kinked steps, less that of its terraces, from flat slabs, and less that of the same length of straight step, from a vicinal face with nearly the same terraces' width and thickness. It includes the kinks' interaction at this spacing. The distance between thermal kinks is an estimate for independent single kinks with no vibrational entropy: a × (1 + exp(ε/kT)/2), where a is the spacing of the edge's atoms and ε is the kink's energy. Each slab was cut from the bulk crystal with a centre of inversion, so that its two faces are alike, and no atom is held. Lengths are in Å, and atoms are listed from the outermost in. Neighbours are those within 3.03 Å as cut. An atom's move and the mean change in its distances to them are from the slab as cut. Its d centre is the mean energy of its filled d states, relative to the Fermi level.", "kink_energy_meV": {"r²SCAN+rVV10": 171, "PBEsol": 170, "RPBE": 138, "LDA": 180}, "changes_in_PBEsol's_kink_energy_in_numerical_checks": {"slabs about 9.5 Å thick in place of 12.5": "+3 meV (2%)", "a k-mesh about 1.25 times as coarse each way": "+22 meV (13%)", "a k-mesh about 1.54 times as dense each way": "-2 meV (1%)"}, "mean_distance_between_thermal_kinks_nm": {"25 °C": {"r²SCAN+rVV10": 97.0, "PBEsol": 95.0, "LDA": 140.0}, "200 °C": {"r²SCAN+rVV10": 8.5, "PBEsol": 8.5, "RPBE": 4.0, "LDA": 11.0}, "400 °C": {"r²SCAN+rVV10": 2.6, "PBEsol": 2.6, "RPBE": 1.6, "LDA": 3.1}}, "straight_step's_energy_at_this_thickness_meV_per_period": {"RPBE": 4}, "in_PBEsol": {"kinked_slabs": [{"kinks'_spacing_ang": 10.1, "terraces'_mean_width_ang": 9.4, "missing_neighbours_per_kink_beyond_the_straight_step's": 1.0, "fall_in_the_kink's_energy_by_relaxation_meV": 20, "face": "(10 11 -2)", "atoms": {"Cu": 104}, "thickness_in_the_terrace's_layers": 9.9, "cell_ang": [[10.708, 0.0, 0.0], [1.785, 8.924, 0.0], [0.0, 0.0, 24.3]], "upper_face's_atoms_that_lack_neighbours": ["Cu at 9.57 7.19 18.12; 6 neighbours; moved by +0.05 -0.01 -0.16; bonds -2.9%; d centre -2.33 eV", "Cu at 11.92 6.38 18.03; 7 neighbours; moved by +0.02 +0.01 -0.13; bonds -2.1%; d centre -2.42 eV", "Cu at 3.56 5.54 17.92; 7 neighbours; moved by -0.01 +0.01 -0.12; bonds -2.0%; d centre -2.42 eV", "Cu at 5.94 4.71 17.81; 7 neighbours; moved by -0.01 +0.01 -0.12; bonds -1.9%; d centre -2.41 eV", "Cu at 8.31 3.89 17.70; 7 neighbours; moved by -0.01 +0.02 -0.10; bonds -1.8%; d centre -2.40 eV", "Cu at 10.70 3.03 17.60; 7 neighbours; moved by -0.01 +0.00 -0.09; bonds -1.7%; d centre -2.38 eV", "Cu at 2.37 2.20 17.48; 7 neighbours; moved by -0.01 +0.00 -0.08; bonds -1.7%; d centre -2.39 eV", "Cu at 4.76 1.37 17.36; 7 neighbours; moved by +0.00 +0.01 -0.08; bonds -1.7%; d centre -2.39 eV", "Cu at 7.14 0.52 17.29; 8 neighbours; moved by +0.00 -0.01 -0.04; bonds -1.0%; d centre -2.48 eV", "Cu at 11.31 8.64 17.20; 9 neighbours; moved by +0.01 +0.02 -0.01; bonds -0.7%; d centre -2.57 eV", "Cu at 2.98 7.81 17.08; 9 neighbours; moved by +0.01 +0.01 +0.00; bonds -0.7%; d centre -2.57 eV", "Cu at 5.35 6.97 16.97; 9 neighbours; moved by +0.00 +0.01 +0.00; bonds -0.7%; d centre -2.57 eV", "Cu at 7.73 6.14 16.87; 10 neighbours; moved by -0.01 +0.01 +0.02; bonds -0.4%; d centre -2.69 eV", "Cu at 10.11 5.27 16.74; 11 neighbours; moved by +0.00 -0.03 +0.01; bonds -0.5%; d centre -2.83 eV", "Cu at 1.78 4.44 16.63; 11 neighbours; moved by -0.01 -0.02 +0.02; bonds -0.5%; d centre -2.83 eV", "Cu at 4.16 3.61 16.52; 11 neighbours; moved by -0.01 -0.02 +0.02; bonds -0.4%; d centre -2.82 eV", "Cu at 6.54 2.77 16.41; 11 neighbours; moved by +0.00 -0.02 +0.04; bonds -0.3%; d centre -2.82 eV", "Cu at 8.91 1.95 16.30; 11 neighbours; moved by -0.01 -0.02 +0.04; bonds -0.3%; d centre -2.81 eV", "Cu at 0.59 1.11 16.18; 11 neighbours; moved by -0.01 -0.02 +0.05; bonds -0.4%; d centre -2.82 eV", "Cu at 2.97 0.28 16.07; 11 neighbours; moved by +0.00 -0.02 +0.05; bonds -0.3%; d centre -2.82 eV", "Cu at 7.13 8.37 15.96; 11 neighbours; moved by -0.01 -0.02 +0.06; bonds -0.2%; d centre -2.80 eV"]}], "straight_slab": {"terraces'_width_ang": 8.9, "face": "(5 5 -1)", "atoms": {"Cu": 25}, "thickness_in_the_terrace's_layers": 10.0, "cell_ang": [[2.524, 0.0, 0.0], [1.262, 9.013, 0.0], [0.0, 0.0, 24.0]], "upper_face's_atoms_that_lack_neighbours": ["Cu at 2.52 6.37 17.88; 7 neighbours; moved by +0.00 +0.01 -0.12; bonds -1.8%; d centre -2.41 eV", "Cu at 2.52 2.82 17.41; 7 neighbours; moved by +0.00 +0.00 -0.09; bonds -1.8%; d centre -2.39 eV", "Cu at 1.26 8.32 17.00; 9 neighbours; moved by +0.00 +0.01 +0.00; bonds -0.6%; d centre -2.56 eV", "Cu at 1.26 4.75 16.53; 11 neighbours; moved by +0.00 -0.02 +0.03; bonds -0.4%; d centre -2.81 eV", "Cu at 1.26 1.21 16.05; 11 neighbours; moved by +0.00 -0.02 +0.05; bonds -0.3%; d centre -2.81 eV"]}}, "bulk_lattices_ang": {"r²SCAN+rVV10": {"a": 3.571}, "PBEsol": {"a": 3.57}, "RPBE": {"a": 3.677}, "LDA": {"a": 3.528}}, "run_times": ["r²SCAN+rVV10 fit of a bulk lattice, in VASP (1 atoms): 269 s on 16 vCPUs (AMD EPYC).", "PBEsol fit of a bulk lattice, in VASP (1 atoms): 50 s on 16 vCPUs (AMD EPYC).", "RPBE fit of a bulk lattice, in VASP (1 atoms): 55 s on 16 vCPUs (AMD EPYC).", "LDA fit of a bulk lattice, in VASP (1 atoms): 34 s on 16 vCPUs (AMD EPYC).", "PBEsol relaxation of a slab, in VASP, 18 runs (6 to 25 atoms): 163 to 4,644 s each on 16 vCPUs (AMD EPYC, Intel Xeon).", "r²SCAN+rVV10 single point of a slab, in VASP, 17 runs (6 to 25 atoms): 449 to 6,223 s each on 16 vCPUs (AMD EPYC, Intel Xeon).", "PBEsol relaxation of a slab, in VASP, 2 runs (79 to 104 atoms): 3,717 to 3,805 s each on 32 vCPUs (AMD EPYC, Intel Xeon).", "r²SCAN+rVV10 single point of a slab, in VASP (104 atoms): 14,195 s on 32 vCPUs (Intel Xeon).", "PBEsol single point of a slab, in VASP, 20 runs (6 to 25 atoms): 169 to 3,478 s each on 16 vCPUs (AMD EPYC, Intel Xeon).", "PBEsol single point of a slab, in VASP, 4 runs (79 to 104 atoms): 4,808 to 21,552 s each on 32 vCPUs (AMD EPYC).", "RPBE single point of a slab, in VASP, 17 runs (6 to 25 atoms): 142 to 3,280 s each on 16 vCPUs (AMD EPYC, Intel Xeon).", "RPBE single point of a slab, in VASP (104 atoms): 10,370 s on 32 vCPUs (AMD EPYC).", "LDA single point of a slab, in VASP, 17 runs (6 to 25 atoms): 107 to 4,640 s each on 16 vCPUs (AMD EPYC, Intel Xeon).", "LDA single point of a slab, in VASP (104 atoms): 6,208 s on 32 vCPUs (AMD EPYC)."]}